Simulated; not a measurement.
{"formula": "GaV4S8", "space_group": "F-43m", "property": "the paramagnet's gap, local moments and mass enhancement, from its d electrons' repulsion", "method": {"name": "DFT+DMFT, starting from the crystal as relaxed in r²SCAN", "program": "w2dynamics 1.1.5; Quantum ESPRESSO 7.5; TRIQS 4.0.2", "settings": {"double_counting": "fixed", "bands": "pbesol", "kelvin": 600, "anion_u": true}, "run_in": "PBEsol+DMFT at 600 K with a fixed double counting", "by_quantity": ["band gap, Sommerfeld coefficient: PBEsol+DMFT at 600 K with a fixed double counting, paramagnetic"], "in_general": "Dynamical mean-field theory solves open d shells' density–density repulsion by quantum Monte Carlo, without magnetic order, spin–orbit coupling or correlations between atoms. It starts from DFT, with a fixed U lowering anions' p levels. U is from linear response (±0.5 eV), and J 70% of the atom's. Gaps are mostly within 1 eV of measurement (Fe₂O₃'s is nearly doubled), γ within about threefold. Some Mott insulators stay metallic. This calculation starts from PBEsol's bands. In our tests its gaps on r²SCAN's and PBEsol's bands differed by up to about 0.8 eV, either way. On r²SCAN's its γ was lower in 9 of 10 metals, typically by 15%, and so further below measurement in 8. On r²SCAN's bands over a third of the high-spin oxides of Mn, Fe and Co didn't settle, and so got no values. On PBEsol's, the fluoride MnF₂'s gap is 2 to 4 eV too narrow. Quantum ESPRESSO gives the bands and U. TRIQS gives the orbitals and lattice sums, and w2dynamics the Monte Carlo, which TRIQS repeats. Our own scripts run the loop, fit the self-energy, and derive gaps, masses and γ.", "caveats": ["Peaks that lie over 1 eV away are rough, and may merge.", "A broad band may give none, though it holds many states. A lasting moment is the square root of the spin's correlation over an imaginary time of ħ/2kT.", "The ground state's runs didn't search the filling of the open d or f shell, so a state of lower energy, perhaps with a gap, may have been missed.", "Hund's coupling, the double counting and the use of a U on anions were chosen here to suit measured gaps, masses and heat capacities, perhaps including this crystal's."]}, "notes": ["DFT+DMFT of the paramagnet at 600 K, by w2dynamics and TRIQS on Quantum ESPRESSO's PBEsol bands without spin. The p levels are lowered by a fixed U, from linear response in other compounds: 3 eV on S. The d shells have U from linear response and J at 70% of the free atom's: 5.1 and 0.64 eV for V. The double counting is fixed at the bands' own d counts, which holds the shells near those, in place of the density's feedback."], "structure": {"cell": {"a": 9.703}, "sites": [["Ga", "4a", 0, 0, 0], ["V", "16e", 0.3938, 0.3938, 0.3938], ["S", "16e", 0.1357, 0.1357, 0.1357], ["S", "16e", 0.6284, 0.6284, 0.6284]], "relaxed_in": "r²SCAN", "starting_structure": "a measured one from the Crystallography Open Database"}, "values": {"paramagnet's_state_by_DMFT_(insulator_semimetal_bad_metal_damped_metal_or_Fermi_liquid)": "damped metal", "paramagnet's_gap_by_DMFT_in_eV": 0, "magnetic_ions'_share_of_the_states_at_the_poorer_edge_of_the_gap_by_DMFT_taken_as_0_if_there_is_no_gap_or_a_wide_band_sets_it_in_%": 0, "mass_enhancement_by_DMFT": 2.1, "electronic_heat_capacity_coefficient_γ_by_DMFT_per_formula_unit_in_mJ/(mol_K²)": 48.5, "paramagnet's_largest_lasting_local_moment_along_one_axis_by_DMFT_in_μB": 0.8, "largest_instantaneous_local_moment_along_one_axis_by_DMFT_in_μB": 1.97}, "notes_on_the_results": {"notes": ["The paramagnet has no gap. Within a few kT of the Fermi level it has 0.67 states per eV per atom, against 0.75 in the bands. Its quasiparticles are 2.1 times as heavy as band electrons. Without that mass, but shifted by the self-energy and interpolated onto a finer mesh, their bands would have 0.75 states per eV per atom over about 0.1 eV at the Fermi level, or 9.8 per formula unit. With the mass, that gives a γ of 48.5 mJ/(mol K²) per formula unit, or 3.7 per atom, to which phonons would add. Those shifted bands' states are 91% V d, and the mass is the mean over them of each orbital's own, which is 1 − Im Σ/ω at the first Matsubara frequency, with 1 for the rest. With neither the mass nor the shift, the same sum gives 10.0 states per eV per formula unit, and a γ of 23.6. The quasiparticles are short-lived at 600 K, which makes it a damped metal, and the mass and γ rough. Their scattering rate, as a half-width, is 1.0 kT. Extrapolated to zero frequency, −Im Σ keeps 62% of its value at the first Matsubara frequency. They count as short-lived beyond 50%, if that rate is also over 0.5 kT.", "V's d shell holds 3.68 electrons with its share of the bonds (3.71 in the bands), and that number fluctuates by ±0.92. Electrons in each orbital, lowest level first, with its mass enhancement: t₂g 0.79 (2.1) × 2; t₂g 0.84 (2.3); eg 0.64 (1.2) × 2.", "V's moment is 1.97 μB at any instant, as a root mean square along one axis, and 0.83 μB of that lasts rather than being screened. Independent electrons with these occupations would have 1.52 μB at any instant. Its d states peak at about −2.8, +0.0 and +1.6 eV from the Fermi level. Peaks that lie over 1 eV away are rough, and may merge. A broad band may give none, though it holds many states. A lasting moment is the square root of the spin's correlation over an imaginary time of ħ/2kT. In a Fermi liquid it shrinks on cooling, and under about 0.15 μB it can't be told from zero."]}, "run_times": {"this_calculation": ["Quantum ESPRESSO, DFPT@PBEsol linear-response Hubbard U with its ground state (13 atoms, 1 perturbed atom, coarse k- and q-meshes): 4.1 min on 16 vCPUs (AMD EPYC)."]}}